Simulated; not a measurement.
{"series": "IrF3* → IrF2* + F*, on the clean faces of conductors", "what_changes": "the face", "about": "These values are gathered from the members' own records, and the series may have further members that aren't given here. A pair of members is compared in the methods that have both. The methods disagree on it if two put it in opposite orders, each by more than any stated margin, and it's otherwise too close to tell if one is within that margin. Signs are counted likewise. A percentage is null where the mean size is within the margin. Agreement between methods doesn't show that they're right.", "quantities": [{"quantity": "the reaction's energy, in eV", "methods_and_checks": ["Plane-wave PAW DFT. rev-vdW-DF2 made the structures and vibrations, from starts that learned potentials proposed, and r²SCAN+rVV10, optB88-vdW and RPBE are single points on those structures. optB88-vdW is close kin to rev-vdW-DF2, so their agreement shows little, and RPBE has no dispersion, so it binds large fragments too weakly. A star marks what is adsorbed. Each fragment is alone in its cell on a clean face, where a film that grows is crowded and rough. Energies are electronic, with no zero-point energy unless they say so. Against 9 binding energies of H, O and small molecules on Ru, Rh and Ir, derived from measurements, the mean absolute error was 0.33 eV (29% of the mean size) in rev-vdW-DF2, 0.49 (43%) in r²SCAN+rVV10, 0.33 (29%) in optB88-vdW and 0.29 (25%) in RPBE. In rev-vdW-DF2, all of them were too strong. RPBE's error is mostly that of NH₃ and two alkanes, which it binds too weakly or not at all. In rev-vdW-DF2, 7 differences between them of over 0.2 eV (0.61 on average) were 25% off, and 100% had the right sign. So rev-vdW-DF2 missed our pass mark (0.2 eV and 25%, with differences under 50% off and 85% right in sign). Trends between faces are barely tested. No measured case had a halogen, a precursor or a large ligand, or was on Mo or a compound. In all 26 whole reactions that were checked against tabulated enthalpies (of metal halides, carbonyls and RuO₄), all four methods put the way from the gaseous precursor to the film too far uphill, by a mean 1.6 to 1.9 eV a molecule (47% to 57% of the mean size). Their spread doesn't show this error, and how it's shared among the steps is unknown."], "members": [{"member": "Ir(100)", "rev-vdW-DF2": -0.53, "r²SCAN+rVV10": -0.45, "optB88-vdW": -0.54, "RPBE": -0.62}, {"member": "Ir(111)", "rev-vdW-DF2": 0.24, "r²SCAN+rVV10": 0.44, "optB88-vdW": 0.26, "RPBE": 0.02}, {"member": "Ir(211)", "rev-vdW-DF2": -1.14, "r²SCAN+rVV10": -1.22, "optB88-vdW": -1.09, "RPBE": -1.24}, {"member": "IrAl(110)", "rev-vdW-DF2": -0.07, "r²SCAN+rVV10": 0.09, "optB88-vdW": -0.2, "RPBE": -0.04}, {"member": "IrSi(011)", "rev-vdW-DF2": -0.98, "r²SCAN+rVV10": -0.96, "optB88-vdW": -0.93, "RPBE": -1.18}], "agreement": {"margin": 0.05, "all methods but RPBE": {"on_each_member's_sign": {"agree": 4, "disagree": 1}, "on_each_pair's_order": {"agree": 10, "disagree": 0}}, "all methods": {"on_each_member's_sign": {"agree": 3, "disagree": 1, "too_close_to_tell": 1}, "on_each_pair's_order": {"agree": 10, "disagree": 0}}, "r²SCAN+rVV10 against rev-vdW-DF2": {"on_each_member's_sign": {"agree": 4, "disagree": 1}, "on_each_pair's_order": {"agree": 10, "disagree": 0}, "mean_difference": 0.076, "mean_absolute_difference_as_percent_of_the_mean_size": 18.2, "mean_absolute_difference_in_changes_between_members_as_percent_of_their_mean_size": 19.1}, "optB88-vdW against rev-vdW-DF2": {"on_each_member's_sign": {"agree": 5, "disagree": 0}, "on_each_pair's_order": {"agree": 10, "disagree": 0}, "mean_difference": -0.004, "mean_absolute_difference_as_percent_of_the_mean_size": 8.8, "mean_absolute_difference_in_changes_between_members_as_percent_of_their_mean_size": 11.4}, "RPBE against rev-vdW-DF2": {"on_each_member's_sign": {"agree": 3, "disagree": 0, "too_close_to_tell": 2}, "on_each_pair's_order": {"agree": 10, "disagree": 0}, "mean_difference": -0.116, "mean_absolute_difference_as_percent_of_the_mean_size": 21.6, "mean_absolute_difference_in_changes_between_members_as_percent_of_their_mean_size": 16.6}}}, {"quantity": "the barrier, as the rise from the reactants to the highest of them, the top and the products, in eV", "methods_and_checks": ["Plane-wave PAW DFT. rev-vdW-DF2 made the structures and vibrations, from starts that learned potentials proposed, and r²SCAN+rVV10, optB88-vdW and RPBE are single points on those structures. optB88-vdW is close kin to rev-vdW-DF2, so their agreement shows little, and RPBE has no dispersion, so it binds large fragments too weakly. A star marks what is adsorbed. Each fragment is alone in its cell on a clean face, where a film that grows is crowded and rough. Energies are electronic, with no zero-point energy unless they say so. Against 15 barriers of small molecules on Ru, Rh, Ir and NiAl, derived from measurements (three are those of functionals that match molecular beams, one of them RPBE), the mean absolute error was 0.41 eV (46% of the mean size) in rev-vdW-DF2, 0.50 (55%) in r²SCAN+rVV10, 0.35 (39%) in optB88-vdW and 0.16 (18%) in RPBE. On average rev-vdW-DF2 put the 7 from the gas 0.56 eV (77%) too low, the 5 splittings on the surface 0.29 eV (31%) too low and the 3 recombinations 0.28 eV (22%) too high. In rev-vdW-DF2, 29 differences between them of over 0.2 eV (0.87 on average) were 58% off, and 86% had the right sign. So rev-vdW-DF2 missed our pass mark (0.2 eV and 25%, with differences under 50% off and 85% right in sign). RPBE met it. Trends between faces are barely tested. No measured case had a halogen, a precursor or a large ligand, or was on Mo or a silicide. In all 26 whole reactions that were checked against tabulated enthalpies (of metal halides, carbonyls and RuO₄), all four methods put the way from the gaseous precursor to the film too far uphill, by a mean 1.6 to 1.9 eV a molecule (47% to 57% of the mean size). Their spread doesn't show this error, and how it's shared among the steps is unknown."]}]}